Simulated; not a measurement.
{"formula": "Ba2CaAmO6", "space_group": "P2_1/c", "property": "effective masses", "method": {"name": "r²SCAN without spin–orbit coupling or phonons, as the bare bands' conductivity masses, averaged over each edge's carriers at 300 K", "program": "The DFT code and BoltzTraP2 26.3.1"}, "notes": ["A carrier's mass is the harmonic mean over directions.", "The distance to the next band is the least at one k-point, among the states within 0.1 eV of the edge.", "A density-of-states mass is that of one band with both spins which would hold as many carriers.", "The moments are held in their order, which a real crystal may have lost at 300 K. Another order, even of nearly the same energy, can halve or double a heavy mass.", "In reality an actinide's 5f bands are much changed by spin–orbit coupling and by correlation, which are left out, so the figures for any edge that is made of them are only a rough guide.", "Coordinates of k are in the reciprocal axes of the conventional cell.", "The remaining notes are on the crystal's structure and ground state.", "Nearly all the compounds of Am from which the hull is built are copies of like elements' compounds, so a missing competing phase is likelier than usual.", "A partly filled 5f shell has several states in r²SCAN, and a calculation can end in one that is up to 0.1 eV per atom above the lowest, with another gap and another ranking of the magnetic orders. In our tests against measurement, r²SCAN bound trivalent americium too weakly, by about 0.8 eV for each Am atom, and tetravalent by 0.4. So it can make americium divalent where it really isn't.", "r²SCAN puts the filled 5f levels of americium too high and the empty ones too low, so the real gap may be much wider than r²SCAN's, as it was by 1.5 to 2 eV in our tests of three dioxides.", "r²SCAN can choose the wrong magnetic order, or give one to a crystal that really has none."], "caution": "Some of these results are doubtful; see the notes after them.", "values": {"electron_mass_mₑ": 20, "electron_masses_by_direction_mₑ": {"at 14° from [10−1]": 17, "along b": 20, "at 21° from [101]": 25}, "electron_density_of_states_mass_mₑ": 7.4, "effective_density_of_conduction_states_at_300_K_per_cm3": 5.1e+20, "conduction_bottom_at": "zone-boundary point k = (0.5, 0, 0)", "distance_to_the_next_conduction_band_of_its_spin_eV": 0.0, "distance_to_the_conduction_bottom_of_the_other_spin_eV": 1.47, "hole_mass_mₑ": 11, "hole_masses_by_direction_mₑ": {"along b": 8.0, "at 12° from the normal to the bc plane": 9.2, "at 12° from c": 28}, "hole_density_of_states_mass_mₑ": 8.6, "effective_density_of_valence_states_at_300_K_per_cm3": 6.4e+20, "valence_top_at": "near k = (0.22, 0, −0.3)", "distance_to_the_next_valence_band_of_its_spin_eV": 0.0, "distance_to_the_valence_top_of_the_other_spin_eV": 0.76}, "structure": {"cell": {"a": 6.121, "b": 6.069, "c": 10.572, "beta": 125.16}, "sites": [["Ba", "4e", 0.2519, 0.0171, 0.75], ["Ca", "2a", 0, 0, 0], ["Am", "2d", 0.5, 0, 0.5], ["O", "4e", 0.1987, 0.01, 0.2626], ["O", "4e", 0.277, 0.7128, 0.0325], ["O", "4e", 0.3229, 0.2408, 0.0341]], "relaxed_in": "r²SCAN", "starting_structure": "a guess, made by putting other elements into another crystal's structure, with its cell estimated from like compounds, by learned potentials and a fit to DFT's volumes"}, "ground_state": {"method": "r²SCAN", "program": "dft", "energy_above_hull_meV_per_atom": 0, "magnetic_order": "ferromagnetic", "kind_of_order_is_decided_in_this_method": false}, "notes_on_the_results": {"notes": ["HSE06 puts the conduction bottom at zone-boundary point k = (0, 0.5, 0), so the electrons' masses may differ from these.", "HSE06 puts the valence top at zone-boundary point k = (0, 0.5, 0), so the holes' masses may differ from these.", "The gap of these bands, 0.52 eV, is well under HSE06's, 2.39, so their edges may be other states than the real ones, or have other shapes.", "The remaining notes are on the crystal's structure and ground state.", "The ground state's moments on americium are the spins alone, without the orbital moments that spin–orbit coupling brings. The real moments on americium, and their order, may be quite different, or they may vanish.", "The magnetic order is undecided, since the lowest states are too close to rank with confidence.", "The gap depends on the order: in r²SCAN and on the same k-points, another state, with opposed spins and no net moment, has a gap that is 0.08 eV wider."], "on_the_method": {"known_error": "We have no test on magnets or on bands as narrow as its electrons' and holes', whose masses depend strongly on the functional, and whose real carriers often hop as small polarons."}}, "run_times": {"this_property": ["r²SCAN single point with band energies, 6 runs (20 atoms, 108 k-points, spin-polarised): from 96 s (bands at 1 k-point) to 5.0 min (bands at 320 k-points) on 16 vCPUs (Intel Xeon), summing to 18 min.", "BoltzTraP2, band interpolation and Boltzmann transport (20 atoms, 6 bands, 326 irreducible k-points): 4 s on 4 vCPUs (AMD EPYC).", "Together these used 4.7 vCPU-hours."]}}